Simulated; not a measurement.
{"formula": "CdS", "space_group": "F-43m", "property": "a dopant's or impurity's charge states, levels and formation energy", "of": {"defect": "interstitial P"}, "series": ["Guests between the atoms in CdS (F-43m)", "P between the atoms in different crystals"], "results": {"r²SCAN": {"method": {"name": "r²SCAN supercell at one k-point, searched from several starting structures in PBEsol, corrected for its size, and set against HSE06's band edges, with the energies of the states that are stable or nearly so from a larger supercell of 128 atoms", "program": "VASP 6.6.1 for the supercells and the alignment of the band edges, and our DFT code for the host's permittivities, gap in HSE06 and competing phases, with our own scripts for the search, the relaxations and the size correction", "known_error": "As it's run here, against 10 measured levels of interstitials (all in Si or Ge), this method was 0.08 eV off on average, or 7% of the gap (18% at worst), where guessing mid-gap is 27% off. Any that it didn't find in the gap (2) count as at its edge. That passed our mark. The tests of the method as it's run here weren't blind: the calculation, and our rules for which values count, were refined after results on those cases had been seen, though nothing was fitted to them. Formation energies were checked only for 8 interstitial 3d metals in Si, and were 0.43 eV (16%) from measured ones on average, and mostly too low.", "formation_energies": "They are VASP's, all lowered by 0.05 eV, which is our DFT code's difference from it on single points at a charge of +1, each with its own elements. That is because VASP's PAW files here are lighter."}, "values": {"host_band_gap_in_HSE06_eV": 2.11, "stable_charges": [3, 2, 1, 0, -1], "further_charges_may_be_stable": true, "transition_levels": [{"charges": "+3/+2", "above_valence_band_eV": 0.64, "below_conduction_band_eV": 1.46}, {"charges": "+2/+1", "above_valence_band_eV": 0.86, "below_conduction_band_eV": 1.24}, {"charges": "+1/0", "above_valence_band_eV": 1.32, "below_conduction_band_eV": 0.79}, {"charges": "0/-1", "above_valence_band_eV": 1.86, "below_conduction_band_eV": 0.25}], "formation_energy_with_fermi_level_at_valence_band_top_eV": {"+3": 0.02, "+2": 0.67, "+1": 1.53, "0": 2.85, "-1": 4.71}, "formation_energy_with_fermi_level_in_mid_gap_eV": 2.58, "growth_for_these_energies": {"favours_the_defect": "most", "chemical_potentials_from_elements_at_0_K_eV": {"P": 0.0}, "in_equilibrium_with": ["elemental P"]}, "unpaired_electrons": {"+3": 0, "+2": 1, "+1": 0, "0": 1, "-1": 0}, "capture_of_a_carrier": {"charge_before": 2, "captures": "electron", "zero_phonon_line_eV": 1.24, "relaxation_energy_eV": 0.75, "mean_phonon_energy_meV": null, "huang_rhys_factor": null, "classical_barrier_to_nonradiative_capture_eV": null, "emission_peak_if_radiative_eV": 0.49, "emission_width_at_300_K_eV": 0.48}}, "bader_charges": {"method": "Bader's partition of r²SCAN's density in our DFT code, on VASP's structures and spins, in units of e. They are usually much smaller than formal charges.", "by_the_cell's_charge": {"+3": {"guest": 0.89, "nearest_neighbours": [{"element": "S", "count": 3, "mean_charge": -0.8, "in_the_perfect_crystal": -0.94}]}, "+2": {"guest": 0.63, "nearest_neighbours": [{"element": "S", "count": 2, "mean_charge": -0.85, "in_the_perfect_crystal": -0.94}]}, "+1": {"guest": 0.23, "nearest_neighbours": [{"element": "Cd", "count": 1, "mean_charge": 0.8, "in_the_perfect_crystal": 0.94}, {"element": "S", "count": 2, "mean_charge": -0.82, "in_the_perfect_crystal": -0.94}]}, "0": {"guest": -0.05, "nearest_neighbours": [{"element": "Cd", "count": 1, "mean_charge": 0.83, "in_the_perfect_crystal": 0.94}, {"element": "S", "count": 1, "mean_charge": -0.85, "in_the_perfect_crystal": -0.94}]}, "−1": {"guest": -0.2, "nearest_neighbours": [{"element": "Cd", "count": 3, "mean_charge": 0.83, "in_the_perfect_crystal": 0.94}, {"element": "S", "count": 1, "mean_charge": -0.95, "in_the_perfect_crystal": -0.94}]}}}, "second_code": {"method": "Our DFT code repeated the stable states in r²SCAN as single points on VASP's structures and spins, with its own PAW files and its own energies of the elements. It then searched each for a lower electronic state, with the spin free and the atoms held. The structures, the band edges, any change in a larger supercell and any hydrogen-like estimate are taken from the first calculation, so those aren't checked.", "levels_above_valence_band": {"(+3/+2)": {"VASP_eV": 0.64, "dft_eV": 0.68, "difference_as_percent_of_the_gap": 1.8}, "(+2/+1)": {"VASP_eV": 0.86, "dft_eV": 0.85, "difference_as_percent_of_the_gap": -0.4}, "(+1/0)": {"VASP_eV": 1.32, "dft_eV": 1.36, "difference_as_percent_of_the_gap": 1.7}, "(0/−1)": {"VASP_eV": 1.86, "dft_eV": 1.86, "difference_as_percent_of_the_gap": -0.1}}, "formation_energy_from_the_elements_in_mid_gap": {"VASP_eV": 2.63, "dft_eV": 2.58, "difference_as_percent": -1.9}, "search_by_charge": {"+3": "It found no state more than 0.05 eV lower.", "+2": "It found no state more than 0.05 eV lower.", "+1": "It found no state more than 0.05 eV lower.", "0": "It found no state more than 0.05 eV lower.", "−1": "It found no state more than 0.05 eV lower."}}, "g0w0": {"method": "Our DFT code ran G₀W₀ from r²SCAN, without spin–orbit coupling, on the host's own cell, with a k-mesh of 4×4×4, and on the defect's closed shells, with the supercell's 54 sites and one k-point. A closed shell's quasiparticle gives the level with the atoms held, and our own code corrects that for the cell's size, taking its charge as a point. VASP's energy of the relaxation that follows is added where an electron leaves, and subtracted where one arrives. A level that takes several electrons at once is the mean of its steps. These levels weren't converged in the cell's size or checked against measurements, and a d or f level can depend strongly on the functional from which G₀W₀ starts.", "host's_gap_eV": 2.37, "levels": {"(+2/+1)": {"r²SCAN's_level_as_percent_of_HSE06's_gap": 41, "G₀W₀'s_level_above_its_valence_band_eV": 1.06, "as_percent_of_its_gap": 45, "steps": [{"from_charge": 1, "to_charge": 2, "G₀W₀'s_level_with_the_atoms_held_eV": 0.48, "r²SCAN's_relaxation_energy_eV": 0.65, "doubt": "Relaxed from its copy nearest the initial structure, the final state lies 0.18 eV higher in this supercell, so the relaxation energy is unsure by at least that difference.", "change_in_a_larger_supercell_eV": -0.07}]}, "(0/−1)": {"r²SCAN's_level_as_percent_of_HSE06's_gap": 88, "G₀W₀'s_level_above_its_valence_band_eV": 2.07, "as_percent_of_its_gap": 87, "steps": [{"from_charge": -1, "to_charge": 0, "G₀W₀'s_level_with_the_atoms_held_eV": 1.4, "r²SCAN's_relaxation_energy_eV": 0.65, "doubt": "Relaxed from its copy nearest the initial structure, the final state lies 0.06 eV higher in this supercell, so the relaxation energy is unsure by at least that difference.", "change_in_a_larger_supercell_eV": 0.02}]}}}}, "HSE06": {"method": {"name": "HSE06 supercell at one k-point, with the atoms relaxed from where r²SCAN left them after a search in PBEsol, and corrected for its size, with r²SCAN's changes of energy in a larger supercell of 128 atoms", "program": "Our DFT code, after the semilocal runs in VASP 6.6.1, with our own scripts for the search, the relaxations and the size correction", "known_error": "As it's run here, against 9 measured levels of interstitials (all in Si or Ge), this method was 0.13 eV off on average, or 12% of the gap (28% at worst), where guessing mid-gap is 26% off. Any that it didn't find in the gap (2) count as at its edge. That missed our pass mark, since it lacked over a fifth of the levels. It gave no value for 1 more. The tests of the method as it's run here weren't blind: the calculation, and our rules for which values count, were refined after results on those cases had been seen, though nothing was fitted to them."}, "values": {"host_band_gap_eV": 2.11, "stable_charges": [3, 2, 1, 0, -1], "further_charges_may_be_stable": true, "transition_levels": [{"charges": "+3/+2", "above_valence_band_eV": 0.81, "below_conduction_band_eV": 1.29}, {"charges": "+2/+1", "above_valence_band_eV": 0.91, "below_conduction_band_eV": 1.2}, {"charges": "+1/0", "above_valence_band_eV": 1.42, "below_conduction_band_eV": 0.69}, {"charges": "0/-1", "above_valence_band_eV": 1.92, "below_conduction_band_eV": 0.18}], "capture_of_a_carrier": {"charge_before": 2, "captures": "electron", "zero_phonon_line_eV": 1.2, "relaxation_energy_eV": 0.68, "mean_phonon_energy_meV": null, "huang_rhys_factor": null, "classical_barrier_to_nonradiative_capture_eV": null, "emission_peak_if_radiative_eV": 0.52, "emission_width_at_300_K_eV": 0.46}}}, "DD-RSH-CAM": {"method": {"name": "DD-RSH-CAM supercell at one k-point, with the atoms relaxed from where r²SCAN left them after a search in PBEsol, and corrected for its size, with r²SCAN's changes of energy in a larger supercell of 128 atoms", "program": "Our DFT code, after the semilocal runs in VASP 6.6.1, with our own scripts for the search, the relaxations and the size correction", "known_error": "As it's run here, against 9 measured levels of interstitials (all in Si or Ge), this method was 0.23 eV off on average, or 20% of the gap (54% at worst), and mostly too high, where guessing mid-gap is 26% off. Any that it didn't find in the gap (2) count as at its edge. That missed our pass mark, since it lacked over a fifth of the levels. It gave no value for 1 more. The tests of the method as it's run here weren't blind: the calculation, and our rules for which values count, were refined after results on those cases had been seen, though nothing was fitted to them."}, "values": {"host_band_gap_eV": 2.68, "stable_charges": [3, 2, 1, 0, -1], "further_charges_may_be_stable": true, "transition_levels": [{"charges": "+3/+2", "above_valence_band_eV": 1.18, "below_conduction_band_eV": 1.5}, {"charges": "+2/+1", "above_valence_band_eV": 1.27, "below_conduction_band_eV": 1.41}, {"charges": "+1/0", "above_valence_band_eV": 1.82, "below_conduction_band_eV": 0.86}, {"charges": "0/-1", "above_valence_band_eV": 2.32, "below_conduction_band_eV": 0.36}], "capture_of_a_carrier": {"charge_before": 2, "captures": "electron", "zero_phonon_line_eV": 1.41, "relaxation_energy_eV": 0.71, "mean_phonon_energy_meV": null, "huang_rhys_factor": null, "classical_barrier_to_nonradiative_capture_eV": null, "emission_peak_if_radiative_eV": 0.7, "emission_width_at_300_K_eV": 0.47}}}}, "agreement": "The functionals r²SCAN, HSE06 and DD-RSH-CAM agree that this defect can turn positive (a donor level) or negative (an acceptor level), and that it is stable at a charge of +3, +2, +1, 0 and −1. A level counts here however deep it is, and needn't dope the crystal. Further charges may be stable in each. Of the levels that can be compared, (+3/+2) differs most: r²SCAN, HSE06 and DD-RSH-CAM put it 30%, 38% and 44% of the way up their gaps, and differ by 14% of the gap. These results aren't independent: the hybrids start from r²SCAN's structures and spins, or from each other's, and try no other charge, and r²SCAN takes HSE06's band edges.", "formation_energy_from_the_elements_in_mid_gap": {"about": "The guest comes from its element at 0 K, and any atom that it replaces returns to its own, so no compound limits their chemical potentials. The Fermi level is in the middle of HSE06's gap, and each method has its own lowest charge there. The elements have r²SCAN's structures and magnetic orders in each method, but for weak moments and moves worth under 0.05 eV, and any change that r²SCAN found in a larger supercell is added in each. Unless it's noted otherwise, the r²SCAN and rev-vdW-DF2 values are VASP's, shifted by our DFT code's difference from it on single points in r²SCAN. The HSE06 value comes from the same code and supercells as its levels, with no dispersion forces. The rev-vdW-DF2 value comes from single points in VASP on r²SCAN's structures and spins, at each charge within 0.5 eV of the lowest in r²SCAN. HSE06's and rev-vdW-DF2's formation energies haven't been checked against measurements.", "r²SCAN": {"program": "VASP, shifted towards our DFT code", "charge": 1, "energy_eV": 2.58}, "HSE06": {"program": "our DFT code", "charge": 1, "energy_eV": 2.65, "by_charge_with_fermi_level_at_valence_band_top_eV": {"+3": -0.13, "+2": 0.69, "+1": 1.6, "0": 3.01, "−1": 4.94}}, "rev-vdW-DF2": {"program": "VASP, shifted towards our DFT code", "charge": 1, "energy_eV": 2.4}, "agreement": {"on_the_sign": "they agree", "spread_eV": 0.25, "spread_as_percent_of_the_mean_size": 10}}, "explaining_quantities": {"about": "These are for the first supercell, and the charges that came out stable, except those whose energy is only an estimate. Each functional relaxes from the last one's structure, and stops once it's predicted to gain under 8 meV more (16 in r²SCAN, after its first step), so distances may be a few hundredths of an Å off its own minimum, or still the last one's. One k-point can split bonds that should be equal, by as much as 6% for a soft centre in a narrow gap, and so a splitting of that size doesn't show a real distortion. A guest's move off its site may be false too. Orbitals are Kohn–Sham ones at the supercell's one k-point, which misses the band edges, and count from that functional's own valence-band top with no correction for the cell's charge, so they aren't transition levels. The nearest atoms needn't all be bonded.", "host_band_edges_on_r²SCAN's_structure_with_the_mean_potentials_aligned": {"r²SCAN": {"valence_band_top_eV": 0.0, "conduction_band_bottom_eV": 1.53}, "HSE06": {"valence_band_top_eV": -0.39, "conduction_band_bottom_eV": 1.72}}, "host_static_permittivity_in_r²SCAN_principal_values": [9.1, 9.1, 9.1], "r²SCAN": {"moments_and_shares": "within VASP's atomic spheres", "by_charge": {"+3": {"nearest_atoms_Å": {"S": [2.1, 2.13, 2.13], "Cd": [2.66]}, "largest_move_of_a_host_atom_Å": 0.94, "the_cell's_moment_μB": 0, "highest_filled_orbital": {"eV": -0.15, "percent_on_the_guest": 1}, "lowest_empty_orbital": {"eV": 2.2, "percent_on_the_guest": 4}}, "+2": {"nearest_atoms_Å": {"S": [2.05, 2.11], "Cd": [2.64, 3.12]}, "largest_move_of_a_host_atom_Å": 0.94, "the_cell's_moment_μB": 1, "moment_on_the_guest_μB": 0.3, "highest_filled_orbital": {"eV": 0.36, "percent_on_the_guest": 38}, "lowest_empty_orbital": {"eV": 1.52, "percent_on_the_guest": 48}}, "+1": {"nearest_atoms_Å": {"S": [2.18, 2.19], "Cd": [2.46, 3.17]}, "largest_move_of_a_host_atom_Å": 1.3, "the_cell's_moment_μB": 0, "highest_filled_orbital": {"eV": 0.76, "percent_on_the_guest": 32}, "lowest_empty_orbital": {"eV": 2.31, "percent_on_the_guest": 6}}, "0": {"nearest_atoms_Å": {"S": [2.06], "Cd": [2.48, 2.54, 2.74]}, "largest_move_of_a_host_atom_Å": 1.45, "the_cell's_moment_μB": 1, "moment_on_the_guest_μB": 0.24, "highest_filled_orbital": {"eV": 0.84, "percent_on_the_guest": 24}, "lowest_empty_orbital": {"eV": 1.68, "percent_on_the_guest": 34}}, "-1": {"nearest_atoms_Å": {"S": [2.09], "Cd": [2.47, 2.47, 2.51]}, "largest_move_of_a_host_atom_Å": 1.93, "the_cell's_moment_μB": 0, "highest_filled_orbital": {"eV": 0.99, "percent_on_the_guest": 20}, "lowest_empty_orbital": {"eV": 2.51, "percent_on_the_guest": 1}}}}, "HSE06": {"moments_and_shares": "Hirshfeld's and Voronoi's, in our DFT code", "by_charge": {"+3": {"nearest_atoms_Å": {"S": [2.1, 2.12, 2.12], "Cd": [2.66]}, "largest_move_of_a_host_atom_Å": 0.93, "the_cell's_moment_μB": 0, "highest_filled_orbital": {"eV": -0.17, "percent_on_the_guest": 2}, "lowest_empty_orbital": {"eV": 2.85, "percent_on_the_guest": 3}}, "+2": {"nearest_atoms_Å": {"S": [2.06, 2.11], "Cd": [2.63, 3.12]}, "largest_move_of_a_host_atom_Å": 0.94, "the_cell's_moment_μB": 1, "moment_on_the_guest_μB": 0.52, "highest_filled_orbital": {"eV": 0.41, "percent_on_the_guest": 40}, "lowest_empty_orbital": {"eV": 2.11, "percent_on_the_guest": 48}}, "+1": {"nearest_atoms_Å": {"S": [2.18, 2.19], "Cd": [2.45, 3.19]}, "largest_move_of_a_host_atom_Å": 1.3, "the_cell's_moment_μB": 0, "highest_filled_orbital": {"eV": 0.81, "percent_on_the_guest": 36}, "lowest_empty_orbital": {"eV": 2.94, "percent_on_the_guest": 4}}, "0": {"nearest_atoms_Å": {"S": [2.06], "Cd": [2.49, 2.53, 2.76]}, "largest_move_of_a_host_atom_Å": 1.44, "the_cell's_moment_μB": 1, "moment_on_the_guest_μB": 0.45, "highest_filled_orbital": {"eV": 0.87, "percent_on_the_guest": 30}, "lowest_empty_orbital": {"eV": 2.32, "percent_on_the_guest": 39}}, "-1": {"nearest_atoms_Å": {"S": [2.1], "Cd": [2.48, 2.48, 2.5]}, "largest_move_of_a_host_atom_Å": 1.95, "the_cell's_moment_μB": 0, "highest_filled_orbital": {"eV": 1.06, "percent_on_the_guest": 25}, "lowest_empty_orbital": {"eV": 3.12, "percent_on_the_guest": 1}}}}, "DD-RSH-CAM": {"moments_and_shares": "Hirshfeld's and Voronoi's, in our DFT code", "by_charge": {"+3": {"nearest_atoms_Å": {"S": [2.09, 2.11, 2.11], "Cd": [2.67]}, "largest_move_of_a_host_atom_Å": 0.94, "the_cell's_moment_μB": 0, "highest_filled_orbital": {"eV": -0.18, "percent_on_the_guest": 9}, "lowest_empty_orbital": {"eV": 3.43, "percent_on_the_guest": 4}}, "+2": {"nearest_atoms_Å": {"S": [2.05, 2.11], "Cd": [2.64, 3.12]}, "largest_move_of_a_host_atom_Å": 0.94, "the_cell's_moment_μB": 1, "moment_on_the_guest_μB": 0.53, "highest_filled_orbital": {"eV": 0.44, "percent_on_the_guest": 41}, "lowest_empty_orbital": {"eV": 2.75, "percent_on_the_guest": 49}}, "+1": {"nearest_atoms_Å": {"S": [2.17, 2.18], "Cd": [2.47, 3.18]}, "largest_move_of_a_host_atom_Å": 1.32, "the_cell's_moment_μB": 0, "highest_filled_orbital": {"eV": 0.91, "percent_on_the_guest": 37}, "lowest_empty_orbital": {"eV": 3.55, "percent_on_the_guest": 4}}, "0": {"nearest_atoms_Å": {"S": [2.05], "Cd": [2.51, 2.54, 2.77]}, "largest_move_of_a_host_atom_Å": 1.43, "the_cell's_moment_μB": 1, "moment_on_the_guest_μB": 0.47, "highest_filled_orbital": {"eV": 1.0, "percent_on_the_guest": 32}, "lowest_empty_orbital": {"eV": 3.0, "percent_on_the_guest": 40}}, "-1": {"nearest_atoms_Å": {"S": [2.09], "Cd": [2.49, 2.49, 2.51]}, "largest_move_of_a_host_atom_Å": 1.95, "the_cell's_moment_μB": 0, "highest_filled_orbital": {"eV": 1.18, "percent_on_the_guest": 26}, "lowest_empty_orbital": {"eV": 3.73, "percent_on_the_guest": 1}}}}}, "structure": {"host": {"relaxed_in": "r²SCAN", "relaxed_by": "our DFT code", "cell": {"a": 5.878}, "sites": [["Cd", "4a", 0, 0, 0], ["S", "4c", 0.25, 0.25, 0.25]], "starting_structure": "a measured one from the Crystallography Open Database"}, "defect_in_r²SCAN": {"supercell_vectors_Å": [[-8.816, 0.0, 8.816], [0.0, 8.816, 8.816], [-8.816, 8.816, 0.0]], "the_16_nearest_atoms_from_the_guest_by_charge_Å": {"+3": [["S", 1.48, 0.26, -1.47], ["S", 0.86, -1.28, 1.47], ["S", -1.46, -1.28, -0.87], ["Cd", -0.74, 2.45, 0.74], ["S", -2.21, 1.01, 2.21], ["Cd", -0.36, -0.58, -3.23], ["Cd", 3.23, -0.58, 0.38], ["Cd", -0.36, -3.39, 0.35], ["Cd", -3.56, -0.33, 0.55], ["Cd", -0.55, -0.32, 3.56], ["Cd", 2.46, 2.49, -2.45], ["S", 1.05, 3.75, 1.84], ["S", -1.83, 3.77, -1.04], ["S", -1.91, 1.08, -4.09], ["S", 4.11, 1.07, 1.93], ["Cd", -3.39, 2.45, -2.51]], "+2": [["S", 1.39, 0.1, -1.51], ["S", 0.6, -1.57, 1.28], ["Cd", -0.96, 2.34, 0.78], ["Cd", -0.77, -1.01, -2.85], ["Cd", 3.05, -0.91, 0.35], ["S", -2.45, 0.73, 2.02], ["S", -2.26, -2.19, -1.17], ["Cd", -0.8, -0.6, 3.39], ["Cd", -0.75, -3.66, 0.21], ["Cd", -3.71, -0.74, 0.36], ["S", 0.85, 3.6, 1.87], ["Cd", 2.31, 2.31, -2.58], ["S", -2.03, 3.53, -1.11], ["S", 3.89, 0.79, 1.89], ["Cd", 2.29, 2.15, 3.35], ["S", -2.08, 0.74, -4.03]], "+1": [["S", 0.78, -0.67, -1.92], ["S", 0.66, 1.96, 0.73], ["Cd", -2.28, 0.67, -0.61], ["Cd", -1.01, -2.06, 2.19], ["Cd", 2.15, -2.32, -0.45], ["Cd", 2.09, 0.58, 2.41], ["S", -3.06, -0.96, 1.13], ["S", 0.48, -3.68, 0.89], ["S", 3.61, -0.82, 0.95], ["S", 0.47, -0.76, 3.81], ["Cd", -0.9, -2.17, -3.42], ["Cd", 2.02, 0.92, -3.52], ["Cd", 1.97, 3.62, -0.76], ["S", -2.79, 2.37, -2.24], ["Cd", -0.95, 3.55, 2.31], ["S", 3.59, 2.22, -2.07]], "0": [["S", 1.69, 0.05, -1.17], ["Cd", -0.8, 2.04, 1.17], ["Cd", -1.19, -1.32, -1.82], ["Cd", 2.13, -1.22, 1.2], ["S", -2.33, 0.4, 2.5], ["S", 0.51, -2.59, 2.59], ["S", -2.59, -2.73, -0.27], ["Cd", 2.35, 2.25, -2.11], ["S", -2.41, 0.36, -3.28], ["S", -2.32, 3.34, -0.38], ["S", 0.52, -2.55, -3.26], ["Cd", -3.9, -1.07, 1.15], ["Cd", -0.94, -1.04, 4.03], ["Cd", -0.96, -4.07, 1.13], ["S", 3.46, 0.41, 2.59], ["S", 0.63, 3.44, 2.65]], "-1": [["S", 0.66, 1.89, -0.61], ["Cd", -0.99, -1.23, -1.89], ["Cd", 1.88, -1.25, 0.99], ["Cd", -1.47, 1.4, 1.47], ["S", -2.42, -2.81, -0.41], ["S", 0.41, -2.83, 2.44], ["Cd", 2.37, 1.84, -2.35], ["S", -2.68, 2.88, -0.27], ["S", 0.27, 2.89, 2.69], ["S", -2.79, -0.27, 2.81], ["S", 3.41, 0.12, 2.49], ["S", -2.5, 0.13, -3.41], ["S", 0.4, -2.87, -3.31], ["S", 3.31, -2.87, -0.39], ["Cd", -0.9, 3.97, -1.78], ["Cd", 1.8, 3.99, 0.93]]}}}, "notes": {"on all the methods": ["Charges from +3 to −3 were calculated, in a supercell of 54 atoms whose images lie 12.5 Å apart. There, at one mean-value k-point, away from Γ, VASP relaxed 114 defect structures with PBEsol, and then, with r²SCAN, the best at each charge that the defect held. A relaxation stops, often at its first step in the second functional, once it is predicted to gain under 4 meV more in the first or 8 meV in the second (16 after its first step), and that gain is counted. One that runs out of steps may have up to 50 meV left. The size correction (after Kumagai and Oba) uses a static permittivity of 9.1. Of the structures in PBEsol, 60 began from random places, at charges of +3, +2, +1, 0 and −1. Where PBEsol left other forms near the best there, the lowest few were relaxed in r²SCAN too. Last, eight in PBEsol began from the best structure of a nearby charge. That stage, with its finds carried to nearby charges, lowered the first supercell's own state by 0.08 eV at +3, 0.06 eV at +2, 0.11 eV at +1 and 0.11 eV at 0. Since the first supercell's size can decide between close structures, three more of them, at charges of +3, +2 and −1, were relaxed in r²SCAN in a larger one too. No clearly lower state came of that.", "Only its likeliest places and some random ones were calculated, so a lower one may have been missed.", "A guest that takes a host atom's site, and leaves that atom between the others, can count as this defect too, but the search often misses such forms. The values aren't compared with those of the two as separate defects, which may cost less.", "At a charge of −1 it has in effect taken one S's site in the first supercell, so the atom without a site is the host's.", "Only the nearest neighbours are listed, so longer bonds may be left out.", "Every value leaves out spin–orbit coupling, which in r²SCAN narrows the host's gap by 0.02 eV (1%).", "The host was relaxed with its symmetry kept. On a coarser k-mesh that both codes took, VASP's gap with the supercell's PAW files differs from our DFT code's in HSE06 by −0.006 eV (−0.3%), and in DD-RSH-CAM by +0.008 eV (+0.3%).", "DD-RSH-CAM's share of exact exchange comes from the electronic permittivity in r²SCAN, and wasn't made self-consistent. Fitted to the screening in the random-phase approximation on r²SCAN's bands, its inverse range is 1.23 Å⁻¹.", "The search can still miss a lower structure. In 91 settled defects of a random sample, twelve further random starting structures at each charge that they held lowered the least energy at some Fermi level by over 0.1 eV in 11, in r²SCAN's first supercell. The median of those falls was 0.4 eV (17% of the gap), and the largest 1.9 eV. Counting unstable charges too, 27 of 424 states fell by over 0.1 eV. This record's values include no such further random structures.", "At a charge of +3, +2, +1 and 0, the stage with random starts replaced the search's earlier state, for a gain of under 0.5 eV. That earlier state may not have gone on to any larger supercell or hybrid, where it could be the lower. ", "To scale any error here, 0.1 eV is 4.7% of this crystal's gap in HSE06. The tests and other runs of ours that the methods' notes cite mostly used earlier builds of the programs."], "on r²SCAN": ["Aligned by the mean electrostatic potential, HSE06's valence-band top lies 0.39 eV below r²SCAN's, and its conduction-band bottom 0.19 eV above r²SCAN's, whose gap is 1.53 eV with the supercell's settings. Unless it is said below, a deep level stays put while those edges move, so its depth changes by that edge's shift.", "With r²SCAN, VASP also relaxed the states that are stable or nearly so in a larger supercell, of 128 atoms whose images lie 16.6 Å apart, and corrected them likewise. That changed their energies by +0.03 eV at +3, +0.02 eV at +2, −0.05 eV at +1, −0.01 eV at 0 and +0.01 eV at −1. The results include those changes, while the structures and the relaxation that follows a capture are the first cell's. Any other charge takes the change of the nearest one that was repeated. Counting from the valence-band top, the first cell alone gave (+3/+2) at 0.65 eV; (+2/+1) at 0.93 eV; (+1/0) at 1.29 eV; (0/−1) at 1.84 eV.", "At a charge of −1, it has 1 S at 2.09 Å and 3 Cd at 2.47 to 2.51 Å, and one S atom has moved 1.9 Å away from it. At a charge of 0, with one unpaired electron and 74% of the atoms' spin on one P and one S, it has 1 S at 2.06 Å and 1 Cd at 2.48 Å, and one S atom has moved 1.5 Å away from it. At a charge of +1, it has 2 S at 2.19 Å and 1 Cd at 2.46 Å, and one Cd atom has moved 1.3 Å away from it. At a charge of +2, with one unpaired electron and 56% of the atoms' spin on one P, it has 2 S at 2.05 to 2.11 Å, and 2 S atoms have moved 0.9 Å off their sites. At a charge of +3, it has 3 S at 2.10 to 2.13 Å, and 3 S atoms have moved 0.8 to 0.9 Å off their sites.", "At a charge of +2 the defect can capture an electron from the conduction-band bottom, which frees 1.24 eV. The atoms then rearrange, by 15.9 amu^½ Å in mass-weighted distance, and give 0.75 eV to phonons, so the emission peaks at 0.49 eV. Of that relaxation, 0.06 eV is the correction for the cell's size, mostly for the ions' polarisation beyond it. The motion and its forces are only those within the cell. An atom moves by 1.5 Å or more, even to the nearest copy of the final structure. Any error in HSE06's gap passes into these energies. One pair of parabolas doesn't describe so long a move, so the phonons' energy, the Huang–Rhys factor and the barrier can't be trusted. In our tests of an earlier version of this method in GaN, emission peaks were 0.15 to 0.9 eV too low, or 4 to 26% of its gap.", "The search stops at a charge of +3, though the defect may have more electrons to lose. So a level may be missing, and the formation energy too high where the Fermi level is low.", "With the Fermi level at the valence-band top, the formation energy is 9.81 eV at a charge of −2 and 13.40 eV at −3. By these runs those charges are never stable, and in a larger cell the defect may not keep them.", "The size correction reaches 1.8 eV in the first supercell, so the energy at a charge of +3 is less sure. The charge +2 is stable by only 0.11 eV, which is within this method's error, so it may not be stable at all.", "The chemical potentials rest on energies at 0 K in r²SCAN, by our DFT code, of the elements, the host and any competing phases, each relaxed within its symmetry and searched for lower magnetic states in small cells. Those phases were picked from lists of known and predicted crystals by earlier calculations and learned potentials' estimates, so one may have been missed. Unmeasured cells that seem to be only the host with a little of the guest weren't counted."], "on HSE06": ["Our DFT code then relaxed the perfect cell and eight of the defect's structures in HSE06, on the same lattice. The perfect cell's atoms hardly moved. The valence-band top is the perfect cell's highest level, moved by HSE06's step from its k-point to the true top, and the gap of 2.1 eV is HSE06's by our DFT code.", "At each structure's end our DFT code searched for a lower electronic state, with the net spin free. The atoms were held in that search, so it can miss a state that is lower only once they have moved. For the states that count it found none more than 0.03 eV lower.", "With r²SCAN, VASP also relaxed the states that are stable or nearly so in a larger supercell, of 128 atoms whose images lie 16.6 Å apart, and corrected them likewise. That changed their energies by +0.03 eV at +3, +0.02 eV at +2, −0.05 eV at +1, −0.01 eV at 0 and +0.01 eV at −1. HSE06 wasn't run in that cell, and its energies at those charges are given the same changes. Any other charge takes the change of the nearest one that was repeated.", "As the Fermi level rises through the gap, the defect's charge goes from +3 to +2, then +1, then 0, then −1. (+3/+2) lies 0.81 eV above the valence-band top and 1.29 eV below the conduction-band bottom. (+2/+1) lies 0.91 eV above the valence-band top and 1.20 eV below the conduction-band bottom. (+1/0) lies 1.42 eV above the valence-band top and 0.69 eV below the conduction-band bottom. (0/−1) lies 1.92 eV above the valence-band top and 0.18 eV below the conduction-band bottom.", "Counting from the valence-band top, the study from r²SCAN's energies, in the same gap, has (+3/+2) at 0.64 eV; (+2/+1) at 0.86 eV; (+1/0) at 1.32 eV; (0/−1) at 1.86 eV.", "At a charge of −1, it has 1 S at 2.10 Å and 3 Cd at 2.49 Å, and one S atom has moved 2.0 Å away from it. At a charge of 0, with one unpaired electron and 70% of the atoms' spin on one P and one S, it has 1 S at 2.06 Å and 1 Cd at 2.49 Å, and one S atom has moved 1.4 Å away from it. At a charge of +1, it has 2 S at 2.18 Å and 1 Cd at 2.45 Å, and one Cd atom has moved 1.3 Å away from it. At a charge of +2, with one unpaired electron and 52% of the atoms' spin on one P, it has 2 S at 2.06 to 2.11 Å, and 2 S atoms have moved 0.9 Å off their sites. At a charge of +3, it has 3 S at 2.11 Å, and 3 S atoms have moved 0.8 to 0.9 Å off their sites.", "The defect's own relaxation in HSE06 gained 0.02 eV at +3, 0.02 eV at +2, 0.01 eV at +1, 0.01 eV at 0, 0.01 eV at −1, 0.01 eV at −2 and 0.01 eV at −3.", "At a charge of +2 the defect can capture an electron from the conduction-band bottom, which frees 1.20 eV. The atoms then rearrange, by 16.0 amu^½ Å in mass-weighted distance, and give 0.68 eV to phonons, so the emission peaks at 0.52 eV. Of that relaxation, 0.06 eV is the correction for the cell's size, mostly for the ions' polarisation beyond it. The motion and its forces are only those within the cell. An atom moves by 1.5 Å or more, even to the nearest copy of the final structure. Any error in HSE06's gap passes into these energies. One pair of parabolas doesn't describe so long a move, so the phonons' energy, the Huang–Rhys factor and the barrier can't be trusted. This hybrid's light, as it's calculated here, wasn't checked against measurement.", "The search stops at a charge of +3, though the defect may have more electrons to lose. So a level may be missing where the Fermi level is low.", "The charge +2 is stable by only 0.05 eV, which is within this method's error, so it may not be stable at all."], "on DD-RSH-CAM": ["Our DFT code then relaxed the perfect cell and eight of the defect's structures in DD-RSH-CAM, on the same lattice. The perfect cell's atoms hardly moved. The valence-band top is the perfect cell's highest level, moved by DD-RSH-CAM's step from its k-point to the true top, and the gap of 2.7 eV is DD-RSH-CAM's by our DFT code. DD-RSH-CAM's share of exact exchange falls from 100% at short range to 18% at long range, which is the inverse of the crystal's electronic permittivity, and is half way between at 0.4 Å.", "At each structure's end our DFT code searched for a lower electronic state, with the net spin free. The atoms were held in that search, so it can miss a state that is lower only once they have moved. For the states that count it found none more than 0.03 eV lower.", "With r²SCAN, VASP also relaxed the states that are stable or nearly so in a larger supercell, of 128 atoms whose images lie 16.6 Å apart, and corrected them likewise. That changed their energies by +0.03 eV at +3, +0.02 eV at +2, −0.05 eV at +1, −0.01 eV at 0 and +0.01 eV at −1. DD-RSH-CAM wasn't run in that cell, and its energies at those charges are given the same changes. Any other charge takes the change of the nearest one that was repeated.", "As the Fermi level rises through the gap, the defect's charge goes from +3 to +2, then +1, then 0, then −1. (+3/+2) lies 1.18 eV above the valence-band top and 1.50 eV below the conduction-band bottom. (+2/+1) lies 1.27 eV above the valence-band top and 1.41 eV below the conduction-band bottom. (+1/0) lies 1.82 eV above the valence-band top and 0.86 eV below the conduction-band bottom. (0/−1) lies 2.32 eV above the valence-band top and 0.36 eV below the conduction-band bottom.", "Counting from the valence-band top, the study from r²SCAN's energies, in HSE06's gap of 2.1 eV, has (+3/+2) at 0.64 eV; (+2/+1) at 0.86 eV; (+1/0) at 1.32 eV; (0/−1) at 1.86 eV. That puts (+3/+2) 1.46 eV, (+2/+1) 1.24 eV, (+1/0) 0.79 eV and (0/−1) 0.25 eV below HSE06's conduction-band bottom.", "At a charge of −1, it has 1 S at 2.09 Å and 3 Cd at 2.50 Å, and one S atom has moved 2.0 Å away from it. At a charge of 0, with one unpaired electron and 72% of the atoms' spin on one P and one S, it has 1 S at 2.05 Å, and one S atom has moved 1.4 Å away from it. At a charge of +1, it has 2 S at 2.17 Å and 1 Cd at 2.47 Å, and one Cd atom has moved 1.3 Å away from it. At a charge of +2, with one unpaired electron and 53% of the atoms' spin on one P, it has 2 S at 2.05 to 2.11 Å, and 2 S atoms have moved 0.9 Å off their sites. At a charge of +3, it has 3 S at 2.11 Å, and 3 S atoms have moved 0.8 to 0.9 Å off their sites.", "The defect's own relaxation in DD-RSH-CAM gained 0.02 eV at +3, 0.02 eV at +2, 0.01 eV at +1, 0.01 eV at 0, 0.01 eV at −1, 0.01 eV at −2 and 0.01 eV at −3.", "At a charge of +2 the defect can capture an electron from the conduction-band bottom, which frees 1.41 eV. The atoms then rearrange, by 16.0 amu^½ Å in mass-weighted distance, and give 0.71 eV to phonons, so the emission peaks at 0.70 eV. Of that relaxation, 0.07 eV is the correction for the cell's size, mostly for the ions' polarisation beyond it. The motion and its forces are only those within the cell. An atom moves by 1.5 Å or more, even to the nearest copy of the final structure. Any error in DD-RSH-CAM's gap passes into these energies. One pair of parabolas doesn't describe so long a move, so the phonons' energy, the Huang–Rhys factor and the barrier can't be trusted. This hybrid's light, as it's calculated here, wasn't checked against measurement.", "The search stops at a charge of +3, though the defect may have more electrons to lose. So a level may be missing where the Fermi level is low.", "The charge +2 is stable by only 0.05 eV, which is within this method's error, so it may not be stable at all."]}, "run_times": ["HSE06 single point, with a search for lower states, in our DFT code, 2 runs (54 to 55 atoms): 93 to 143 s each on 8 vCPUs (AMD EPYC).", "HSE06 relaxation, with a search for lower states, in our DFT code, 10 runs (54 to 55 atoms): 67 to 1,351 s each on 8 vCPUs (AMD EPYC, Intel Xeon).", "HSE06 band edges of the host in our DFT code (2 atoms): 5 s on 16 vCPUs (AMD EPYC).", "DD-RSH-CAM single point, with a search for lower states, in our DFT code, 2 runs (54 to 55 atoms): 201 to 376 s each on 8 vCPUs (AMD EPYC, Intel Xeon).", "DD-RSH-CAM relaxation, with a search for lower states, in our DFT code, 10 runs (54 to 55 atoms): 152 to 1,504 s each on 8 vCPUs (AMD EPYC, Intel Xeon).", "DD-RSH-CAM band edges of the host in our DFT code (2 atoms): 7 s on 16 vCPUs (AMD EPYC).", "HSE06 single point of a reference in our DFT code (4 atoms): 9 s on 8 vCPUs (AMD EPYC).", "r²SCAN single point, with a search for lower states, in our DFT code, 6 runs (54 to 55 atoms): 38 to 73 s each on 8 vCPUs (AMD EPYC, Intel Xeon).", "r²SCAN single point of a reference in our DFT code (4 atoms): 3 s on 8 vCPUs (AMD EPYC).", "G₀W₀ of the host in our DFT code (2 atoms): 7 s on 16 vCPUs (AMD EPYC).", "G₀W₀ of a doped supercell in our DFT code, 2 runs (55 atoms): 121 to 150 s each on 16 vCPUs (AMD EPYC, Intel Xeon)."]}